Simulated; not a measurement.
{"formula": "ZrRhSn", "space_group": "P-62m", "property": "orbital make-up of the electronic states", "method": {"name": "r²SCAN, with Löwdin's projections of the states", "program": "our DFT code", "known_error": "In our tests on 61 crystals, our DFT code and VASP agreed within 0.05 eV on a centre and 1 point on a share nine times in ten, but another choice of orbitals often changes a share by 10 to 60% of itself, and typically moves a centre by 0.1 eV, or by 0.3 for an early metal's d and 0.7 for a metal's p."}, "notes": ["Our DFT code projects the states on free atoms' orbitals, made orthogonal by Löwdin's method, and our own script averages over energy, so counts and shares are approximate.", "A shell's centre is the mean energy of the middle 80% of its filled states, over all its element's atoms, and its marks are the means around their 10% and 90% points. Its count includes its share of the bonds, so a formally empty shell has one too.", "Energies are from the Fermi level, and states are counted down to −12 eV, or −17 for Zr 4d, Sn 5s and Sn 5p. A shell may have gaps between its marks, so its centre is a mean and needn't be a level. Weight in a distant band can pull a mark far out, and the centre too.", "Densities of states are of both spins, and are converged to about 5%, except beside narrow peaks and in dips. Those at the Fermi level are averaged over about 0.1 eV, so beside a steep edge they take in its tail.", "The rest of the states lies in shells that aren't named, such as most elements' outer s, or in no orbital, as between the atoms. Most metals' empty p shells aren't projected on, so their neighbours' counts and shares take in part of that weight.", "These states are calculated without spin–orbit coupling, which would split Sn 5p.", "The remaining notes are on the crystal's structure and ground state.", "A real form can lie above another if it is made at high pressure or temperature. DFT can also misrank two forms, as r²SCAN puts rutile above anatase, and hcp Co above bcc."], "values": {"filled_shells": {"Zr 4d": {"electrons_per_atom": 2.9, "centre_eV": -2.66, "lower_mark_eV": -5.8, "upper_mark_eV": -0.6}, "Rh 4d": {"electrons_per_atom": 8.4, "centre_eV": -3.06, "lower_mark_eV": -4.6, "upper_mark_eV": -1.5}, "Sn 5s": {"electrons_per_atom": 1.3, "centre_eV": -8.52, "lower_mark_eV": -10.0, "upper_mark_eV": -4.5}, "Sn 5p": {"electrons_per_atom": 2.9, "centre_eV": -3.54, "lower_mark_eV": -6.0, "upper_mark_eV": -1.0}}, "states_at_the_fermi_level_per_eV_per_atom": 0.22, "mean_states_per_eV_per_atom_in_ranges_from_the_fermi_level": {"−1.5 to 0 eV": 0.53, "−0.3 to 0 eV": 0.25, "0 to 0.3 eV": 0.23, "0 to 1.5 eV": 0.74}, "shares_at_the_fermi_level_percent": {"Zr 4d": 45, "Rh 4d": 26, "Sn 5p": 15, "Sn 5s": 2, "the rest": 13}, "states_at_the_fermi_level_per_eV_per_atom_of_its_element": {"Zr 4d": 0.29, "Rh 4d": 0.17, "Sn 5s": 0.01, "Sn 5p": 0.098}}, "structure": {"cell": {"a": 7.336, "c": 3.672}, "sites": [["Zr", "3f", 0.3976, 0, 0], ["Rh", "1a", 0, 0, 0], ["Rh", "2d", "1/3", "2/3", 0.5], ["Sn", "3g", 0.733, 0, 0.5]], "relaxed_in": "r²SCAN", "starting_structure": "a calculated one from the Materials Project"}, "ground_state": {"method": "r²SCAN", "program": "our DFT code", "energy_above_hull_meV_per_atom": 13, "magnetic_order": "none"}, "notes_on_the_results": {"notes": ["Within 1.5 eV of the Fermi level the density of states, per eV and atom and averaged over about 0.1 eV, is highest (1.24) at +0.80 eV. Within 1.5 eV of the Fermi level it is lowest (0.21) at +0.05 eV.", "The remaining notes are on the crystal's structure and ground state.", "The crystal lies 13 meV per atom above another structure of this formula, one from the Materials Project in space group P-62c."]}, "run_times": {"this_property": ["Our DFT code, r²SCAN single point with density of states (9 atoms, 360 k-points, 2,178-point k-mesh for the density of states): 33 s on 16 vCPUs (AMD EPYC)."]}}